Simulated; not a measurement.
{"material": "MgCu₂ on In₂AsP(001)", "family": "metallic compounds on III–V and II–VI semiconductors", "design": {"semiconductor": "In2AsP", "face": "(001)", "contact": "MgCu2"}, "name": "MgCu₂ on In₂AsP(001)", "semiconductor": "In2AsP", "semiconductor_face": "(001)", "contact": "MgCu2", "contact_structure": "relaxed from COD 1524810", "contact_space_group": "Fd-3m", "spin": "none, so any magnetic order is left out", "terminating_element": null, "segregated_element": null, "method": "Periodic cells of alternating semiconductor and contact, each with two interfaces and its own orientation of the contact, which takes the strain. The learned potential PET-MAD chose each cell's endings and arrangement. Our DFT code then relaxed all but the semiconductor's middle in r²SCAN (PAW, 480 eV). A barrier joins r²SCAN's Fermi level to the bulk's HSE06 band edges through the electrostatic potential in that middle, with spin–orbit coupling in the valence edge. It and the interface energy are means of the cell's two interfaces. The interface energy is against the bulk semiconductor and the strained contact, whose strain energy is the learned potential's, at the chemical potentials given, which are in the middle of any range that is left free, and against the pure element for any added atoms. That with no reservoir has each cell at the potentials that favour it least, of those that the two crystals allow with the difference between the two mixed elements held as given. A relaxation has settled once its forces are under 0.12 eV/Å and the next step promises under 0.03 eV, or once they are under 0.35 eV/Å and two steps have gained under 0.03 eV.", "check_against_measurements": {"summary": "This method failed its comparison with measurements on such contacts. Against 47 published barriers of cleanly laid contacts on III–V crystals, nearly all pure metals and two on an antimony-covered face, it was 0.30 eV off (root mean square), and 0.19 eV too low on average. The difference between two contacts on one crystal was 0.22 eV off, which is worse than the 0.17 eV of predicting none, though the difference between two semiconductors under one metal did beat that. These compounds, the ordered alloys and interface energies are unchecked. So these values are this method's, and aren't known to be a real contact's.", "properties": {}}, "notes": ["arsenic's chemical potential is against its layers as r²SCAN relaxed them, which lie much further apart than in grey arsenic", "every interface is clean and at 0 K; the search lets the outer 3 to 4 Å of each crystal mix, which for a reactive metal can take up most or all of the contact, as that may be only 11 Å thick", "the search is short and can miss the lowest arrangement, and the barriers have no image lowering or band bending", "the k-mesh is shifted to leave out the zone's centre, so states at a band's very edge aren't sampled; a negative barrier means that the Fermi level lies in the band, and its size is rough", "VASP supplied the band edges' small steps from the k-mesh to the true extrema, and the spin–orbit shift", "the two mixed elements' chemical potentials differ as the energies of formation of InAs and InP do, or as nearly as the contact allows", "In₂AsP is an ordered crystal, which stands for the alloy with equal parts"], "caution": "Some of these results are doubtful; see the notes after them.", "electron_barrier_eV": -0.21, "hole_barrier_eV": 0.96, "hse06_band_gap_eV": 0.75, "interface_energy_J_per_m2": 0.44, "interface_energy_with_no_reservoir_J_per_m2": 0.68, "values_are": "means over the cells", "cells_without_a_result": 0, "barrier_standard_error_eV": 0.11, "barrier_standard_error_is": "from the difference between a cell's two interfaces", "chemical_potentials_against_the_elements_eV": {"In": -0.37, "As": -0.39, "P": -0.37, "Mg": -0.19, "Cu": -0.1}, "cells": [{"contact_face": "(111)", "contact_strains_percent": [3.6, -0.3], "area_angstrom2": 108.3, "formula": "As30Cu64In54Mg41P30", "electron_barrier_eV": -0.32, "hole_barrier_eV": 1.07, "interface_energy_J_per_m2": 0.41, "rough_electron_barriers_at_the_semiconductors_upper_and_lower_faces_from_the_field_in_its_middle_eV": [-0.02, -0.62], "k_mesh": [4, 2, 1], "largest_force_eV_per_angstrom": 0.026, "relaxation_settled": true, "thickest_mixed_layer_angstrom": 1.3, "contact_atoms": 105, "contact_atoms_over_3.6_angstrom_from_the_semiconductors": 72, "structure_from_the_learned_potential": {"lattice_angstrom": [[0.0, 8.496, 0.0], [-12.742, -4.248, 0.0], [4.11, 5.005, 42.637]], "species": ["Cu", "Cu", "Cu", "Cu", "Cu", "Cu", "Cu", "Cu", "Cu", "Cu", "Cu", "Cu", "Cu", "Cu", "Cu", "Mg", "Mg", "Mg", "Mg", "Mg", "Cu", "Cu", "Cu", "Cu", "Cu", "Mg", "Mg", "Mg", "Mg", "Mg", "P", "P", "P", "P", "P", "P", "Mg", "In", "In", "In", "In", "In", "In", "As", "As", "As", "As", "As", "As", "In", "In", "In", "In", "In", "In", "P", "P", "P", "P", "P", "P", "In", "In", "In", "In", "In", "In", "As", "As", "As", "As", "As", "As", "In", "In", "In", "In", "In", "In", "P", "P", "P", "P", "P", "P", "In", "In", "In", "In", "In", "In", "As", "As", "As", "As", "As", "As", "In", "In", "In", "In", "In", "In", "P", "P", "P", "P", "P", "P", "In", "In", "In", "In", "In", "In", "As", "As", "As", "As", "As", "As", "In", "In", "In", "In", "In", "In", "P", "P", "P", "P", "P", "P", "In", "In", "In", "In", "In", "In", "As", "As", "As", "As", "As", "Mg", "Mg", "Mg", "Mg", "Mg", "As", "Cu", "Cu", "Cu", "Cu", "Mg", "Mg", "Mg", "Mg", "Mg", "Cu", "Cu", "Cu", "Cu", "Cu", "Cu", "Cu", "Cu", "Cu", "Cu", "Cu", "Cu", "Cu", "Cu", "Cu", "Mg", "Mg", "Mg", "Mg", "Mg", "Cu", "Cu", "Cu", "Cu", "Cu", "Mg", "Mg", "Mg", "Mg", "Mg", "Cu", "Cu", "Cu", "Cu", "Cu", "Cu", "Cu", "Cu", "Cu", "Cu", "Cu", "Cu", "Cu", "Cu", "Cu", "Mg", "Mg", "Mg", "Mg", "Mg", "Cu", "Cu", "Cu", "Cu", "Cu", "Mg", "Mg", "Mg", "Mg", "Mg"], "cartesian_positions_angstrom": [[-3.696, 5.719, -17.447], [-11.34, 1.481, -17.463], [-8.781, -2.777, -17.423], [-1.145, 1.474, -17.46], [-12.589, 3.613, -17.46], [-12.637, -0.632, -17.46], [-4.964, -0.638, -17.381], [-6.244, 1.474, -17.373], [-2.411, -0.651, -17.396], [-10.075, -0.659, -17.369], [-2.419, 3.594, -17.359], [-10.076, 3.599, -17.358], [-7.499, -0.654, -17.325], [-5.011, 3.606, -17.32], [-7.479, 3.602, -17.305], [-8.841, 1.425, -16.081], [-3.644, 1.449, -16.06], [-1.184, 5.711, -16.072], [-11.36, -2.773, -16.029], [-6.252, 5.736, -15.864], [-3.595, 7.125, -15.432], [-1.124, 2.868, -15.429], [-8.889, -1.388, -15.391], [-11.347, 2.868, -15.402], [-6.266, 2.78, -15.172], [-8.846, 4.267, -15.095], [-3.663, 4.288, -15.083], [-11.401, 0.093, -15.103], [-1.137, 0.021, -15.096], [-6.228, 0.118, -14.928], [-0.007, 6.386, -13.749], [-8.135, 2.108, -13.705], [-4.438, 2.151, -13.7], [-4.662, 6.377, -13.638], [-12.724, -2.133, -13.617], [-8.219, -2.153, -13.406], [-10.519, -2.148, -12.448], [-4.228, 0.021, -12.157], [-0.177, 4.346, -12.126], [-4.376, 4.252, -12.076], [-0.046, 8.36, -12.051], [-8.28, 4.079, -12.008], [-8.339, 0.137, -12.024], [-10.645, -0.002, -10.632], [-10.57, 4.248, -10.585], [-2.151, -0.004, -10.538], [-2.216, 4.266, -10.539], [-6.273, 0.033, -10.466], [-6.321, 4.24, -10.363], [-10.615, -2.106, -8.918], [-10.622, 2.108, -8.931], [-6.368, -2.072, -8.912], [-6.357, 2.096, -8.882], [-2.141, 6.377, -8.944], [-2.132, 2.133, -8.958], [-8.495, -2.124, -7.501], [-8.495, 2.124, -7.501], [-4.247, 6.372, -7.501], [-4.247, 2.124, -7.501], [0.0, 6.372, -7.501], [0.0, 2.124, -7.501], [-8.495, 0.0, -6.048], [-8.495, 4.248, -6.048], [-4.247, 0.0, -6.048], [-4.247, 4.248, -6.048], [0.0, 0.0, -6.048], [0.0, 4.248, -6.048], [-10.618, 0.0, -4.501], [-10.618, 4.248, -4.501], [-6.371, 0.0, -4.501], [-6.371, 4.248, -4.501], [-2.124, 0.0, -4.501], [-2.124, 4.248, -4.501], [-10.618, -2.124, -2.952], [-10.618, 2.124, -2.952], [-6.371, -2.124, -2.952], [-6.371, 2.124, -2.952], [-2.124, 6.372, -2.952], [-2.124, 2.124, -2.952], [-8.495, -2.124, -1.5], [-8.495, 2.124, -1.5], [-4.247, 6.372, -1.5], [-4.247, 2.124, -1.5], [0.0, 6.372, -1.5], [0.0, 2.124, -1.5], [-8.495, 0.0, -0.047], [-8.495, 4.248, -0.047], [-4.247, 0.0, -0.047], [-4.247, 4.248, -0.047], [0.0, 0.0, -0.047], [0.0, 4.248, -0.047], [-10.618, 0.0, 1.5], [-10.618, 4.248, 1.5], [-6.371, 0.0, 1.5], [-6.371, 4.248, 1.5], [-2.124, 0.0, 1.5], [-2.124, 4.248, 1.5], [-10.618, -2.124, 3.048], [-10.618, 2.124, 3.048], [-6.371, -2.124, 3.048], [-6.371, 2.124, 3.048], [-2.124, 6.372, 3.048], [-2.124, 2.124, 3.048], [-8.495, -2.124, 4.501], [-8.495, 2.124, 4.501], [-4.247, 6.372, 4.501], [-4.247, 2.124, 4.501], [0.0, 6.372, 4.501], [0.0, 2.124, 4.501], [-8.495, 0.0, 5.954], [-8.495, 4.248, 5.954], [-4.247, 0.0, 5.954], [-4.247, 4.248, 5.954], [0.0, 0.0, 5.954], [0.0, 4.248, 5.954], [-10.618, 0.0, 7.501], [-10.618, 4.248, 7.501], [-6.371, 0.0, 7.501], [-6.371, 4.248, 7.501], [-2.124, 0.0, 7.501], [-2.124, 4.248, 7.501], [-10.592, -2.126, 9.052], [-10.62, 2.127, 9.066], [-6.378, -2.122, 9.067], [-6.406, 2.122, 9.052], [-2.13, 6.354, 9.003], [-2.13, 2.144, 8.993], [-0.012, 2.091, 10.444], [-4.244, 2.088, 10.445], [-0.034, 6.386, 10.479], [-4.222, 6.384, 10.483], [-8.505, 2.087, 10.594], [-8.493, -2.161, 10.595], [-4.22, 4.208, 11.829], [-0.033, 4.212, 11.826], [-3.63, 0.008, 11.873], [-0.62, 0.009, 11.869], [-8.326, -0.051, 12.064], [-8.672, 4.196, 12.063], [-2.125, 4.189, 13.461], [-5.922, 0.121, 13.473], [-11.077, 4.367, 13.473], [-6.324, 4.378, 13.514], [-10.674, 0.135, 13.515], [-4.856, 6.392, 14.753], [-12.151, 2.143, 14.76], [-9.91, -2.076, 14.837], [-7.098, 2.17, 14.842], [-2.136, 2.1, 14.928], [-2.132, -0.651, 15.153], [-4.702, 3.55, 15.23], [-12.307, -0.697, 15.227], [-7.258, -0.696, 15.27], [-9.752, 3.549, 15.274], [-12.311, -3.512, 15.924], [-4.696, 0.736, 15.926], [-2.134, 5.038, 15.907], [-7.318, 5.015, 15.928], [-9.69, 0.767, 15.929], [-8.526, -1.39, 17.201], [-8.479, 2.857, 17.202], [-3.426, 2.869, 17.227], [-0.838, 2.868, 17.226], [-4.674, 4.996, 17.235], [-12.334, 0.747, 17.234], [-3.424, 7.117, 17.217], [-0.841, 7.115, 17.221], [-11.081, -1.392, 17.288], [-5.924, 2.857, 17.292], [-5.971, -1.401, 17.287], [-9.778, 4.977, 17.288], [-11.035, 2.847, 17.29], [-7.228, 0.729, 17.29], [-2.133, 0.738, 17.278], [-4.674, 0.738, 18.833], [-2.133, 4.986, 18.813], [-9.789, 0.729, 18.824], [-7.217, 4.977, 18.824], [-12.332, -3.512, 18.832], [-9.763, -2.067, 19.252], [-7.243, 2.181, 19.254], [-2.134, 2.175, 19.233], [-12.371, 2.175, 19.243], [-4.639, 6.427, 19.242], [-7.238, -0.655, 19.741], [-4.667, 3.602, 19.765], [-12.34, -0.647, 19.759], [-9.769, 3.593, 19.743], [-2.134, -0.649, 19.742], [-11.058, -2.77, 21.25], [-8.502, 1.478, 21.246], [-3.4, 1.484, 21.27], [-0.867, 5.728, 21.264], [-5.942, 5.732, 21.22], [-8.5, -2.771, 21.247], [-5.946, 1.479, 21.254], [-0.864, 1.482, 21.267], [-11.063, 1.483, 21.217], [-3.402, 5.729, 21.258], [-9.782, -0.646, 21.237], [-7.221, 3.602, 21.242], [-2.134, 3.601, 21.254], [-12.336, 3.601, 21.246], [-4.673, -0.644, 21.25], [-7.213, -0.63, 22.733], [-4.67, 3.612, 22.773], [-12.336, -0.635, 22.757], [-9.788, 3.613, 22.737], [-2.135, -0.628, 22.769], [-12.341, -3.499, 23.263], [-9.806, 0.782, 23.213], [-4.664, 0.757, 23.273], [-2.149, 5.035, 23.261], [-7.194, 5.027, 23.22], [-9.776, -2.017, 23.655], [-7.224, 2.232, 23.675], [-2.134, 2.231, 23.762], [-12.333, 2.228, 23.676], [-4.675, 6.474, 23.673]]}, "structure_relaxed_in_r2scan": {"lattice_angstrom": [[0.0, 8.496, 0.0], [-12.742, -4.248, 0.0], [4.118, 5.035, 42.675]], "species": ["Cu", "Cu", "Cu", "Cu", "Cu", "Cu", "Cu", "Cu", "Cu", "Cu", "Cu", "Cu", "Cu", "Cu", "Cu", "Mg", "Mg", "Mg", "Mg", "Mg", "Cu", "Cu", "Cu", "Cu", "Cu", "Mg", "Mg", "Mg", "Mg", "Mg", "P", "P", "P", "P", "P", "P", "Mg", "In", "In", "In", "In", "In", "In", "As", "As", "As", "As", "As", "As", "In", "In", "In", "In", "In", "In", "P", "P", "P", "P", "P", "P", "In", "In", "In", "In", "In", "In", "As", "As", "As", "As", "As", "As", "In", "In", "In", "In", "In", "In", "P", "P", "P", "P", "P", "P", "In", "In", "In", "In", "In", "In", "As", "As", "As", "As", "As", "As", "In", "In", "In", "In", "In", "In", "P", "P", "P", "P", "P", "P", "In", "In", "In", "In", "In", "In", "As", "As", "As", "As", "As", "As", "In", "In", "In", "In", "In", "In", "P", "P", "P", "P", "P", "P", "In", "In", "In", "In", "In", "In", "As", "As", "As", "As", "As", "Mg", "Mg", "Mg", "Mg", "Mg", "As", "Cu", "Cu", "Cu", "Cu", "Mg", "Mg", "Mg", "Mg", "Mg", "Cu", "Cu", "Cu", "Cu", "Cu", "Cu", "Cu", "Cu", "Cu", "Cu", "Cu", "Cu", "Cu", "Cu", "Cu", "Mg", "Mg", "Mg", "Mg", "Mg", "Cu", "Cu", "Cu", "Cu", "Cu", "Mg", "Mg", "Mg", "Mg", "Mg", "Cu", "Cu", "Cu", "Cu", "Cu", "Cu", "Cu", "Cu", "Cu", "Cu", "Cu", "Cu", "Cu", "Cu", "Cu", "Mg", "Mg", "Mg", "Mg", "Mg", "Cu", "Cu", "Cu", "Cu", "Cu", "Mg", "Mg", "Mg", "Mg", "Mg"], "cartesian_positions_angstrom": [[-3.688, 5.685, -17.483], [-11.328, 1.445, -17.497], [-8.789, -2.812, -17.449], [-1.155, 1.439, -17.492], [-12.6, 3.576, -17.502], [-12.628, -0.668, -17.499], [-4.956, -0.677, -17.399], [-6.252, 1.434, -17.418], [-2.434, -0.682, -17.422], [-10.057, -0.693, -17.398], [-2.421, 3.56, -17.402], [-10.075, 3.562, -17.4], [-7.507, -0.693, -17.352], [-5.008, 3.569, -17.344], [-7.481, 3.57, -17.326], [-8.837, 1.408, -16.088], [-3.658, 1.436, -16.074], [-1.155, 5.691, -16.106], [-11.371, -2.806, -16.07], [-6.255, 5.678, -15.886], [-3.588, 7.086, -15.444], [-1.125, 2.848, -15.466], [-8.876, -1.421, -15.406], [-11.339, 2.848, -15.439], [-6.258, 2.737, -15.187], [-8.871, 4.256, -15.12], [-3.624, 4.279, -15.111], [-11.385, 0.061, -15.146], [-1.144, 0.01, -15.142], [-6.244, 0.047, -14.978], [0.004, 6.441, -13.773], [-8.122, 2.138, -13.713], [-4.433, 2.184, -13.706], [-4.652, 6.405, -13.636], [-12.724, -2.065, -13.627], [-8.206, -2.134, -13.4], [-10.52, -2.128, -12.496], [-4.236, 0.041, -12.182], [-0.182, 4.388, -12.143], [-4.372, 4.271, -12.094], [-0.073, 8.397, -12.072], [-8.29, 4.098, -12.018], [-8.334, 0.153, -12.043], [-10.642, 0.017, -10.623], [-10.587, 4.268, -10.579], [-2.171, 0.017, -10.521], [-2.218, 4.282, -10.525], [-6.274, 0.035, -10.456], [-6.323, 4.245, -10.366], [-10.615, -2.094, -8.951], [-10.62, 2.12, -8.957], [-6.37, -2.075, -8.931], [-6.357, 2.103, -8.901], [-2.14, 6.389, -8.96], [-2.129, 2.148, -8.973], [-8.495, -2.124, -7.501], [-8.495, 2.124, -7.501], [-4.247, 6.372, -7.501], [-4.247, 2.124, -7.501], [0.0, 6.372, -7.501], [0.0, 2.124, -7.501], [-8.495, 0.0, -6.048], [-8.495, 4.248, -6.048], [-4.247, 0.0, -6.048], [-4.247, 4.248, -6.048], [0.0, 0.0, -6.048], [0.0, 4.248, -6.048], [-10.618, 0.0, -4.501], [-10.618, 4.248, -4.501], [-6.371, 0.0, -4.501], [-6.371, 4.248, -4.501], [-2.124, 0.0, -4.501], [-2.124, 4.248, -4.501], [-10.618, -2.124, -2.952], [-10.618, 2.124, -2.952], [-6.371, -2.124, -2.952], [-6.371, 2.124, -2.952], [-2.124, 6.372, -2.952], [-2.124, 2.124, -2.952], [-8.495, -2.124, -1.5], [-8.495, 2.124, -1.5], [-4.247, 6.372, -1.5], [-4.247, 2.124, -1.5], [0.0, 6.372, -1.5], [0.0, 2.124, -1.5], [-8.495, 0.0, -0.047], [-8.495, 4.248, -0.047], [-4.247, 0.0, -0.047], [-4.247, 4.248, -0.047], [0.0, 0.0, -0.047], [0.0, 4.248, -0.047], [-10.618, 0.0, 1.5], [-10.618, 4.248, 1.5], [-6.371, 0.0, 1.5], [-6.371, 4.248, 1.5], [-2.124, 0.0, 1.5], [-2.124, 4.248, 1.5], [-10.618, -2.124, 3.048], [-10.618, 2.124, 3.048], [-6.371, -2.124, 3.048], [-6.371, 2.124, 3.048], [-2.124, 6.372, 3.048], [-2.124, 2.124, 3.048], [-8.495, -2.124, 4.501], [-8.495, 2.124, 4.501], [-4.247, 6.372, 4.501], [-4.247, 2.124, 4.501], [0.0, 6.372, 4.501], [0.0, 2.124, 4.501], [-8.495, 0.0, 5.954], [-8.495, 4.248, 5.954], [-4.247, 0.0, 5.954], [-4.247, 4.248, 5.954], [0.0, 0.0, 5.954], [0.0, 4.248, 5.954], [-10.618, 0.0, 7.501], [-10.618, 4.248, 7.501], [-6.371, 0.0, 7.501], [-6.371, 4.248, 7.501], [-2.124, 0.0, 7.501], [-2.124, 4.248, 7.501], [-10.594, -2.126, 9.067], [-10.625, 2.125, 9.081], [-6.366, -2.123, 9.082], [-6.398, 2.122, 9.068], [-2.126, 6.349, 9.026], [-2.126, 2.147, 9.013], [-0.009, 2.087, 10.441], [-4.242, 2.085, 10.443], [-0.028, 6.382, 10.484], [-4.222, 6.378, 10.488], [-8.503, 2.085, 10.578], [-8.489, -2.161, 10.577], [-4.231, 4.197, 11.851], [-0.019, 4.201, 11.846], [-3.626, 0.008, 11.89], [-0.624, 0.011, 11.889], [-8.336, -0.052, 12.067], [-8.662, 4.197, 12.065], [-2.121, 4.202, 13.446], [-5.942, 0.122, 13.468], [-11.055, 4.371, 13.466], [-6.325, 4.374, 13.526], [-10.672, 0.134, 13.527], [-4.846, 6.394, 14.768], [-12.174, 2.146, 14.764], [-9.896, -2.082, 14.855], [-7.12, 2.164, 14.852], [-2.136, 2.099, 14.926], [-2.141, -0.639, 15.172], [-4.709, 3.555, 15.252], [-12.307, -0.693, 15.242], [-7.257, -0.705, 15.279], [-9.765, 3.539, 15.292], [-12.303, -3.512, 15.931], [-4.702, 0.738, 15.93], [-2.136, 5.042, 15.903], [-7.31, 5.014, 15.949], [-9.704, 0.769, 15.95], [-8.519, -1.392, 17.216], [-8.494, 2.858, 17.225], [-3.425, 2.876, 17.23], [-0.847, 2.877, 17.228], [-4.672, 5.001, 17.252], [-12.341, 0.752, 17.245], [-3.423, 7.122, 17.22], [-0.854, 7.117, 17.215], [-11.081, -1.386, 17.314], [-5.935, 2.866, 17.32], [-5.977, -1.397, 17.314], [-9.776, 4.985, 17.295], [-11.044, 2.854, 17.323], [-7.238, 0.736, 17.291], [-2.132, 0.747, 17.29], [-4.678, 0.741, 18.835], [-2.138, 4.988, 18.805], [-9.804, 0.734, 18.836], [-7.22, 4.982, 18.834], [-12.341, -3.507, 18.828], [-9.758, -2.069, 19.265], [-7.249, 2.173, 19.269], [-2.136, 2.187, 19.236], [-12.385, 2.184, 19.25], [-4.632, 6.433, 19.252], [-7.249, -0.65, 19.749], [-4.663, 3.606, 19.773], [-12.342, -0.645, 19.768], [-9.76, 3.603, 19.747], [-2.13, -0.645, 19.734], [-11.061, -2.77, 21.246], [-8.509, 1.474, 21.264], [-3.395, 1.481, 21.266], [-0.875, 5.733, 21.278], [-5.932, 5.738, 21.22], [-8.493, -2.768, 21.26], [-5.944, 1.477, 21.254], [-0.862, 1.482, 21.26], [-11.076, 1.489, 21.215], [-3.395, 5.735, 21.274], [-9.788, -0.648, 21.25], [-7.217, 3.6, 21.249], [-2.13, 3.601, 21.249], [-12.335, 3.599, 21.252], [-4.673, -0.647, 21.264], [-7.213, -0.633, 22.749], [-4.67, 3.611, 22.784], [-12.332, -0.632, 22.764], [-9.785, 3.613, 22.749], [-2.135, -0.629, 22.784], [-12.337, -3.491, 23.259], [-9.826, 0.784, 23.217], [-4.655, 0.768, 23.274], [-2.143, 5.009, 23.27], [-7.172, 5.022, 23.222], [-9.757, -2.015, 23.668], [-7.22, 2.23, 23.685], [-2.12, 2.235, 23.774], [-12.323, 2.227, 23.7], [-4.666, 6.468, 23.707]]}}, {"contact_face": "(110)", "contact_strains_percent": [5.7, -0.3], "area_angstrom2": 108.3, "formula": "As30Cu64In54Mg36P31", "electron_barrier_eV": -0.15, "hole_barrier_eV": 0.9, "interface_energy_J_per_m2": 0.38, "rough_electron_barriers_at_the_semiconductors_upper_and_lower_faces_from_the_field_in_its_middle_eV": [-0.22, -0.08], "k_mesh": [4, 2, 1], "largest_force_eV_per_angstrom": 0.045, "relaxation_settled": true, "thickest_mixed_layer_angstrom": 0.7, "contact_atoms": 100, "contact_atoms_over_3.6_angstrom_from_the_semiconductors": 64, "structure_from_the_learned_potential": {"lattice_angstrom": [[0.0, 8.496, 0.0], [-12.742, 0.0, 0.0], [-2.008, 4.18, 41.961]], "species": ["Mg", "Mg", "Mg", "Mg", "Mg", "Cu", "Cu", "Cu", "Cu", "Cu", "Cu", "Mg", "Cu", "Cu", "Cu", "Cu", "Cu", "Cu", "P", "Mg", "Mg", "Mg", "Cu", "Mg", "Cu", "Cu", "Mg", "Mg", "Cu", "P", "P", "P", "P", "P", "P", "In", "In", "In", "In", "In", "In", "As", "As", "As", "As", "As", "As", "In", "In", "In", "In", "In", "In", "P", "P", "P", "P", "P", "P", "In", "In", "In", "In", "In", "In", "As", "As", "As", "As", "As", "As", "In", "In", "In", "In", "In", "In", "P", "P", "P", "P", "P", "P", "In", "In", "In", "In", "In", "In", "As", "As", "As", "As", "As", "As", "In", "In", "In", "In", "In", "In", "P", "P", "P", "P", "P", "P", "In", "In", "In", "In", "In", "In", "As", "As", "As", "As", "As", "As", "In", "In", "In", "In", "In", "In", "P", "P", "P", "P", "P", "P", "In", "In", "In", "In", "In", "In", "As", "As", "As", "As", "As", "As", "Cu", "Cu", "Cu", "Mg", "Cu", "Cu", "Mg", "Mg", "Mg", "Mg", "Mg", "Cu", "Cu", "Cu", "Cu", "Cu", "Cu", "Cu", "Cu", "Mg", "Cu", "Mg", "Cu", "Cu", "Cu", "Cu", "Mg", "Mg", "Mg", "Mg", "Cu", "Cu", "Cu", "Cu", "Cu", "Cu", "Cu", "Cu", "Cu", "Cu", "Cu", "Cu", "Mg", "Mg", "Mg", "Mg", "Mg", "Mg", "Cu", "Cu", "Cu", "Cu", "Cu", "Cu", "Cu", "Cu", "Cu", "Cu", "Cu", "Cu", "Mg", "Mg", "Mg", "Mg", "Mg", "Mg", "Cu", "Cu", "Cu", "Cu", "Cu", "Cu"], "cartesian_positions_angstrom": [[-11.274, 2.158, -17.558], [-5.92, 7.772, -17.465], [-10.19, 5.026, -17.51], [-1.685, 2.226, -17.489], [-2.777, 7.899, -17.46], [-0.132, 6.476, -17.481], [-8.572, 0.663, -17.401], [-2.24, 5.084, -17.391], [-6.441, 2.08, -17.361], [-4.356, 3.619, -17.345], [-10.734, 7.826, -17.395], [-7.042, 4.943, -17.338], [-0.198, 0.179, -16.333], [-0.029, 4.333, -16.259], [-8.638, 7.083, -16.086], [-4.311, 1.447, -16.085], [-8.535, 2.703, -16.102], [-4.395, 5.783, -16.058], [-10.662, 3.526, -15.431], [-2.732, 3.744, -15.066], [-6.813, 0.496, -14.996], [-6.045, 3.424, -14.955], [-2.116, 1.031, -14.951], [-10.196, 0.822, -14.964], [-6.595, 6.254, -14.876], [-8.72, 4.786, -14.923], [-11.333, 6.292, -14.873], [-2.01, 6.721, -14.762], [-12.645, 2.366, -14.759], [-0.037, 0.064, -14.12], [-0.607, 4.725, -14.061], [-4.093, 1.863, -13.8], [-4.518, 6.178, -13.774], [-8.735, 6.742, -13.757], [-8.222, 2.14, -13.647], [-4.203, 8.319, -12.172], [-8.508, 4.346, -12.181], [-4.218, 4.161, -12.098], [-8.437, 0.134, -11.937], [-0.013, 3.66, -11.845], [-0.011, 0.861, -11.72], [-6.39, 4.228, -10.594], [-10.576, 4.321, -10.546], [-6.271, 8.461, -10.516], [-2.156, 8.458, -10.512], [-10.588, 0.069, -10.464], [-2.173, 4.224, -10.46], [-10.619, 6.414, -8.95], [-10.585, 2.206, -8.93], [-6.364, 6.327, -8.962], [-6.368, 2.127, -8.967], [-2.124, 6.362, -8.936], [-2.166, 2.092, -8.927], [-8.495, 6.372, -7.501], [-8.495, 2.124, -7.501], [-4.247, 6.372, -7.501], [-4.247, 2.124, -7.501], [0.0, 6.372, -7.501], [0.0, 2.124, -7.501], [-8.495, 8.496, -6.048], [-8.495, 4.248, -6.048], [-4.247, 8.496, -6.048], [-4.247, 4.248, -6.048], [0.0, 0.0, -6.048], [0.0, 4.248, -6.048], [-10.618, 8.496, -4.501], [-10.618, 4.248, -4.501], [-6.371, 8.496, -4.501], [-6.371, 4.248, -4.501], [-2.124, 8.496, -4.501], [-2.124, 4.248, -4.501], [-10.618, 6.372, -2.952], [-10.618, 2.124, -2.952], [-6.371, 6.372, -2.952], [-6.371, 2.124, -2.952], [-2.124, 6.372, -2.952], [-2.124, 2.124, -2.952], [-8.495, 6.372, -1.5], [-8.495, 2.124, -1.5], [-4.247, 6.372, -1.5], [-4.247, 2.124, -1.5], [0.0, 6.372, -1.5], [0.0, 2.124, -1.5], [-8.495, 8.496, -0.047], [-8.495, 4.248, -0.047], [-4.247, 8.496, -0.047], [-4.247, 4.248, -0.047], [0.0, 0.0, -0.047], [0.0, 4.248, -0.047], [-10.618, 8.496, 1.5], [-10.618, 4.248, 1.5], [-6.371, 8.496, 1.5], [-6.371, 4.248, 1.5], [-2.124, 8.496, 1.5], [-2.124, 4.248, 1.5], [-10.618, 6.372, 3.048], [-10.618, 2.124, 3.048], [-6.371, 6.372, 3.048], [-6.371, 2.124, 3.048], [-2.124, 6.372, 3.048], [-2.124, 2.124, 3.048], [-8.495, 6.372, 4.501], [-8.495, 2.124, 4.501], [-4.247, 6.372, 4.501], [-4.247, 2.124, 4.501], [0.0, 6.372, 4.501], [0.0, 2.124, 4.501], [-8.495, 8.496, 5.954], [-8.495, 4.248, 5.954], [-4.247, 8.496, 5.954], [-4.247, 4.248, 5.954], [0.0, 0.0, 5.954], [0.0, 4.248, 5.954], [-10.618, 8.496, 7.501], [-10.618, 4.248, 7.501], [-6.371, 8.496, 7.501], [-6.371, 4.248, 7.501], [-2.124, 8.496, 7.501], [-2.124, 4.248, 7.501], [-10.624, 6.368, 9.027], [-10.613, 2.126, 9.03], [-6.376, 6.377, 9.027], [-6.386, 2.123, 9.03], [-2.13, 6.372, 9.041], [-2.128, 2.124, 9.029], [-8.498, 2.121, 10.502], [-8.5, 6.363, 10.498], [-4.253, 2.204, 10.498], [-0.002, 2.029, 10.498], [-12.739, 6.186, 10.511], [-4.261, 6.543, 10.513], [-4.322, 4.382, 11.859], [-12.676, 8.344, 11.859], [-8.483, 8.463, 11.986], [-8.525, 4.267, 11.999], [-4.32, 0.154, 12.061], [-12.673, 4.079, 12.062], [-10.525, 3.028, 13.532], [-6.475, 1.169, 13.54], [-10.625, 7.479, 13.58], [-6.37, 5.23, 13.589], [-2.207, 4.282, 13.602], [-2.05, 8.421, 13.604], [-10.69, 5.133, 14.742], [-6.292, 7.574, 14.768], [-2.119, 2.105, 14.787], [-0.572, 6.347, 14.944], [-12.699, 3.584, 14.935], [-4.269, 0.62, 14.941], [-3.663, 6.353, 14.953], [-4.795, 3.362, 14.968], [-12.181, 0.843, 14.972], [-7.934, 3.5, 15.036], [-9.032, 0.686, 15.039], [-8.482, 6.339, 15.065], [-10.534, 2.923, 16.007], [-6.426, 1.281, 16.02], [-10.654, 7.138, 16.052], [-6.31, 5.557, 16.062], [-2.136, 4.203, 16.049], [-2.085, 0.01, 16.053], [-8.484, 2.098, 17.299], [-12.161, 4.974, 17.297], [-2.114, 6.356, 17.292], [-4.813, 7.725, 17.306], [-12.742, 7.809, 17.3], [-4.224, 4.893, 17.303], [-10.633, 0.755, 17.31], [-6.334, 3.444, 17.316], [-3.667, 2.043, 17.313], [-0.568, 2.163, 17.313], [-7.898, 7.72, 17.36], [-9.072, 4.965, 17.358], [-2.128, 8.486, 18.468], [-10.604, 2.866, 18.471], [-6.36, 5.597, 18.5], [-2.097, 4.227, 18.461], [-10.606, 7.093, 18.488], [-6.369, 1.331, 18.484], [-4.244, 0.679, 19.712], [-12.722, 3.528, 19.704], [-8.484, 6.342, 19.736], [-2.119, 2.115, 19.696], [-10.612, 4.95, 19.725], [-6.356, 7.736, 19.736], [-3.681, 6.344, 19.711], [-12.166, 0.7, 19.707], [-7.921, 3.49, 19.727], [-4.804, 3.507, 19.707], [-0.547, 6.367, 19.706], [-9.046, 0.683, 19.736], [-2.114, 4.243, 20.877], [-10.601, 7.055, 20.931], [-6.359, 1.373, 20.954], [-2.104, 8.496, 20.888], [-10.608, 2.8, 20.937], [-6.378, 5.633, 20.955], [-4.24, 4.95, 22.091], [-12.722, 7.769, 22.1], [-8.485, 2.074, 22.14], [-2.122, 6.384, 22.078], [-10.597, 0.653, 22.155], [-6.359, 3.514, 22.139], [-3.689, 2.115, 22.101], [-12.143, 4.908, 22.097], [-7.924, 7.748, 22.171], [-4.827, 7.792, 22.116], [-0.566, 2.121, 22.089], [-9.04, 4.913, 22.129], [-2.153, 8.507, 23.302], [-10.606, 2.734, 23.405], [-6.338, 5.634, 23.42], [-2.091, 4.271, 23.275], [-10.569, 6.998, 23.38], [-6.38, 1.432, 23.436]]}, "structure_relaxed_in_r2scan": {"lattice_angstrom": [[0.0, 8.496, 0.0], [-12.742, 0.0, 0.0], [-2.02, 4.181, 41.972]], "species": ["Mg", "Mg", "Mg", "Mg", "Mg", "Cu", "Cu", "Cu", "Cu", "Cu", "Cu", "Mg", "Cu", "Cu", "Cu", "Cu", "Cu", "Cu", "P", "Mg", "Mg", "Mg", "Cu", "Mg", "Cu", "Cu", "Mg", "Mg", "Cu", "P", "P", "P", "P", "P", "P", "In", "In", "In", "In", "In", "In", "As", "As", "As", "As", "As", "As", "In", "In", "In", "In", "In", "In", "P", "P", "P", "P", "P", "P", "In", "In", "In", "In", "In", "In", "As", "As", "As", "As", "As", "As", "In", "In", "In", "In", "In", "In", "P", "P", "P", "P", "P", "P", "In", "In", "In", "In", "In", "In", "As", "As", "As", "As", "As", "As", "In", "In", "In", "In", "In", "In", "P", "P", "P", "P", "P", "P", "In", "In", "In", "In", "In", "In", "As", "As", "As", "As", "As", "As", "In", "In", "In", "In", "In", "In", "P", "P", "P", "P", "P", "P", "In", "In", "In", "In", "In", "In", "As", "As", "As", "As", "As", "As", "Cu", "Cu", "Cu", "Mg", "Cu", "Cu", "Mg", "Mg", "Mg", "Mg", "Mg", "Cu", "Cu", "Cu", "Cu", "Cu", "Cu", "Cu", "Cu", "Mg", "Cu", "Mg", "Cu", "Cu", "Cu", "Cu", "Mg", "Mg", "Mg", "Mg", "Cu", "Cu", "Cu", "Cu", "Cu", "Cu", "Cu", "Cu", "Cu", "Cu", "Cu", "Cu", "Mg", "Mg", "Mg", "Mg", "Mg", "Mg", "Cu", "Cu", "Cu", "Cu", "Cu", "Cu", "Cu", "Cu", "Cu", "Cu", "Cu", "Cu", "Mg", "Mg", "Mg", "Mg", "Mg", "Mg", "Cu", "Cu", "Cu", "Cu", "Cu", "Cu"], "cartesian_positions_angstrom": [[-11.242, 2.155, -17.59], [-5.924, 7.772, -17.472], [-10.212, 5.039, -17.527], [-1.672, 2.224, -17.514], [-2.768, 7.91, -17.466], [-0.116, 6.478, -17.492], [-8.57, 0.673, -17.415], [-2.226, 5.096, -17.407], [-6.429, 2.094, -17.4], [-4.344, 3.629, -17.36], [-10.724, 7.822, -17.39], [-7.043, 4.951, -17.351], [-0.148, 0.201, -16.336], [-0.029, 4.328, -16.274], [-8.658, 7.115, -16.07], [-4.303, 1.463, -16.1], [-8.5, 2.701, -16.102], [-4.381, 5.775, -16.054], [-10.658, 3.501, -15.453], [-2.696, 3.741, -15.099], [-6.793, 0.519, -15.031], [-6.034, 3.431, -14.982], [-2.114, 1.024, -14.999], [-10.209, 0.844, -14.989], [-6.605, 6.265, -14.883], [-8.75, 4.797, -14.978], [-11.332, 6.336, -14.876], [-2.052, 6.725, -14.764], [-12.662, 2.386, -14.743], [-0.107, 0.072, -14.124], [-0.598, 4.755, -14.077], [-4.066, 1.882, -13.814], [-4.547, 6.177, -13.775], [-8.692, 6.688, -13.743], [-8.221, 2.112, -13.64], [-4.222, 8.321, -12.198], [-8.535, 4.32, -12.191], [-4.22, 4.146, -12.122], [-8.426, 0.112, -11.954], [-0.017, 3.64, -11.87], [0.002, 0.845, -11.724], [-6.397, 4.22, -10.6], [-10.592, 4.311, -10.537], [-6.269, 8.457, -10.503], [-2.163, 8.459, -10.518], [-10.58, 0.044, -10.466], [-2.174, 4.23, -10.469], [-10.62, 6.401, -8.955], [-10.584, 2.188, -8.948], [-6.363, 6.319, -8.972], [-6.37, 2.123, -8.978], [-2.123, 6.362, -8.951], [-2.169, 2.092, -8.947], [-8.495, 6.372, -7.501], [-8.495, 2.124, -7.501], [-4.247, 6.372, -7.501], [-4.247, 2.124, -7.501], [0.0, 6.372, -7.501], [0.0, 2.124, -7.501], [-8.495, 8.496, -6.048], [-8.495, 4.248, -6.048], [-4.247, 8.496, -6.048], [-4.247, 4.248, -6.048], [0.0, 0.0, -6.048], [0.0, 4.248, -6.048], [-10.618, 8.496, -4.501], [-10.618, 4.248, -4.501], [-6.371, 8.496, -4.501], [-6.371, 4.248, -4.501], [-2.124, 8.496, -4.501], [-2.124, 4.248, -4.501], [-10.618, 6.372, -2.952], [-10.618, 2.124, -2.952], [-6.371, 6.372, -2.952], [-6.371, 2.124, -2.952], [-2.124, 6.372, -2.952], [-2.124, 2.124, -2.952], [-8.495, 6.372, -1.5], [-8.495, 2.124, -1.5], [-4.247, 6.372, -1.5], [-4.247, 2.124, -1.5], [0.0, 6.372, -1.5], [0.0, 2.124, -1.5], [-8.495, 8.496, -0.047], [-8.495, 4.248, -0.047], [-4.247, 8.496, -0.047], [-4.247, 4.248, -0.047], [0.0, 0.0, -0.047], [0.0, 4.248, -0.047], [-10.618, 8.496, 1.5], [-10.618, 4.248, 1.5], [-6.371, 8.496, 1.5], [-6.371, 4.248, 1.5], [-2.124, 8.496, 1.5], [-2.124, 4.248, 1.5], [-10.618, 6.372, 3.048], [-10.618, 2.124, 3.048], [-6.371, 6.372, 3.048], [-6.371, 2.124, 3.048], [-2.124, 6.372, 3.048], [-2.124, 2.124, 3.048], [-8.495, 6.372, 4.501], [-8.495, 2.124, 4.501], [-4.247, 6.372, 4.501], [-4.247, 2.124, 4.501], [0.0, 6.372, 4.501], [0.0, 2.124, 4.501], [-8.495, 8.496, 5.954], [-8.495, 4.248, 5.954], [-4.247, 8.496, 5.954], [-4.247, 4.248, 5.954], [0.0, 0.0, 5.954], [0.0, 4.248, 5.954], [-10.618, 8.496, 7.501], [-10.618, 4.248, 7.501], [-6.371, 8.496, 7.501], [-6.371, 4.248, 7.501], [-2.124, 8.496, 7.501], [-2.124, 4.248, 7.501], [-10.62, 6.369, 9.044], [-10.608, 2.126, 9.048], [-6.371, 6.374, 9.045], [-6.386, 2.123, 9.05], [-2.126, 6.372, 9.058], [-2.127, 2.123, 9.044], [-8.499, 2.125, 10.512], [-8.496, 6.366, 10.496], [-4.25, 2.209, 10.495], [-0.002, 2.029, 10.49], [-12.737, 6.21, 10.508], [-4.256, 6.525, 10.514], [-4.34, 4.376, 11.899], [-12.651, 8.358, 11.896], [-8.482, 8.47, 12.001], [-8.518, 4.27, 12.017], [-4.312, 0.146, 12.055], [-12.679, 4.092, 12.048], [-10.583, 3.014, 13.548], [-6.43, 1.186, 13.558], [-10.585, 7.436, 13.589], [-6.396, 5.272, 13.605], [-2.189, 4.277, 13.612], [-2.052, 8.43, 13.612], [-10.648, 5.114, 14.799], [-6.316, 7.588, 14.826], [-2.124, 2.107, 14.783], [-0.574, 6.345, 14.951], [-12.689, 3.589, 14.951], [-4.283, 0.62, 14.956], [-3.67, 6.362, 14.957], [-4.793, 3.363, 14.96], [-12.177, 0.845, 14.958], [-7.97, 3.521, 15.034], [-8.996, 0.668, 15.038], [-8.482, 6.348, 15.133], [-10.528, 2.9, 16.029], [-6.433, 1.301, 16.044], [-10.672, 7.154, 16.052], [-6.302, 5.545, 16.077], [-2.127, 4.211, 16.054], [-2.097, 0.008, 16.057], [-8.487, 2.099, 17.321], [-12.16, 4.982, 17.314], [-2.119, 6.356, 17.311], [-4.812, 7.723, 17.318], [-12.752, 7.814, 17.314], [-4.217, 4.89, 17.318], [-10.627, 0.752, 17.322], [-6.334, 3.44, 17.327], [-3.673, 2.049, 17.313], [-0.563, 2.159, 17.315], [-7.893, 7.73, 17.384], [-9.08, 4.959, 17.377], [-2.123, 8.483, 18.48], [-10.604, 2.854, 18.501], [-6.344, 5.593, 18.521], [-2.114, 4.227, 18.477], [-10.619, 7.089, 18.491], [-6.37, 1.341, 18.517], [-4.246, 0.684, 19.722], [-12.724, 3.526, 19.708], [-8.481, 6.338, 19.748], [-2.123, 2.114, 19.699], [-10.622, 4.954, 19.727], [-6.354, 7.735, 19.739], [-3.681, 6.347, 19.719], [-12.17, 0.699, 19.715], [-7.924, 3.484, 19.738], [-4.802, 3.513, 19.714], [-0.536, 6.37, 19.717], [-9.05, 0.691, 19.743], [-2.12, 4.24, 20.883], [-10.603, 7.059, 20.934], [-6.367, 1.371, 20.973], [-2.095, 8.506, 20.891], [-10.606, 2.806, 20.956], [-6.379, 5.636, 20.97], [-4.24, 4.959, 22.096], [-12.72, 7.773, 22.106], [-8.492, 2.066, 22.165], [-2.116, 6.386, 22.07], [-10.6, 0.655, 22.169], [-6.359, 3.516, 22.144], [-3.696, 2.119, 22.102], [-12.142, 4.902, 22.1], [-7.937, 7.748, 22.172], [-4.825, 7.801, 22.115], [-0.563, 2.135, 22.082], [-9.044, 4.922, 22.134], [-2.164, 8.497, 23.304], [-10.624, 2.735, 23.416], [-6.349, 5.645, 23.411], [-2.071, 4.28, 23.283], [-10.575, 7.003, 23.377], [-6.375, 1.44, 23.434]]}}, {"contact_face": "(100)", "contact_strains_percent": [-3.5, -3.5], "area_angstrom2": 90.2, "formula": "As24Cu64In45Mg37P24", "electron_barrier_eV": -0.16, "hole_barrier_eV": 0.91, "interface_energy_J_per_m2": 0.53, "rough_electron_barriers_at_the_semiconductors_upper_and_lower_faces_from_the_field_in_its_middle_eV": [-0.08, -0.24], "k_mesh": [4, 4, 1], "largest_force_eV_per_angstrom": 0.041, "relaxation_settled": true, "thickest_mixed_layer_angstrom": 2.7, "contact_atoms": 101, "contact_atoms_over_3.6_angstrom_from_the_semiconductors": 65, "structure_from_the_learned_potential": {"lattice_angstrom": [[-8.495, 4.248, 0.0], [-4.247, -8.496, 0.0], [-2.969, 0.587, 43.052]], "species": ["Cu", "Cu", "Cu", "Cu", "Cu", "Cu", "Cu", "Cu", "Mg", "Mg", "Mg", "Mg", "P", "Cu", "Cu", "Cu", "Cu", "Cu", "Cu", "Cu", "Mg", "Mg", "Mg", "Cu", "P", "P", "P", "Mg", "In", "In", "In", "In", "In", "As", "As", "As", "As", "As", "In", "In", "In", "In", "In", "P", "P", "P", "P", "P", "In", "In", "In", "In", "In", "As", "As", "As", "As", "As", "In", "In", "In", "In", "In", "P", "P", "P", "P", "P", "In", "In", "In", "In", "In", "As", "As", "As", "As", "As", "In", "In", "In", "In", "In", "P", "P", "P", "P", "P", "In", "In", "In", "In", "In", "As", "As", "As", "As", "As", "In", "In", "In", "In", "In", "P", "P", "P", "P", "P", "In", "In", "In", "Mg", "In", "As", "In", "As", "As", "As", "Mg", "Mg", "Mg", "Mg", "Cu", "Cu", "Cu", "Cu", "Cu", "Cu", "Cu", "Cu", "Mg", "Mg", "Mg", "Mg", "Cu", "Cu", "Cu", "Cu", "Cu", "Cu", "Cu", "Cu", "Mg", "Mg", "Mg", "Mg", "Cu", "Cu", "Cu", "Cu", "Cu", "Cu", "Cu", "Cu", "Mg", "Mg", "Mg", "Mg", "Cu", "Cu", "Cu", "Cu", "Cu", "Cu", "Cu", "Cu", "Mg", "Mg", "Mg", "Mg", "Cu", "Cu", "Cu", "Cu", "Cu", "Cu", "Cu", "Cu", "Mg", "Mg", "Mg", "Mg", "Cu", "Cu", "Cu", "Cu", "Cu", "Cu", "Cu", "Cu", "Mg", "Mg", "Mg", "Mg"], "cartesian_positions_angstrom": [[-7.023, -2.939, -16.806], [-6.073, -0.78, -16.787], [-3.877, -7.203, -16.743], [-1.759, -2.945, -16.724], [-4.967, 1.332, -16.734], [-2.797, -5.068, -16.717], [-8.153, -5.062, -16.689], [-0.799, -0.755, -16.654], [-5.444, -4.98, -16.085], [-7.687, 1.31, -16.012], [-3.382, -0.743, -15.961], [-9.652, -2.984, -15.922], [-9.852, -5.612, -15.132], [-5.435, -2.346, -15.019], [-3.347, -3.485, -14.935], [-7.595, -1.37, -14.953], [-11.866, -4.563, -14.882], [-9.677, -0.292, -14.883], [-5.545, -7.557, -14.839], [-7.45, -3.933, -14.43], [-5.617, 0.264, -14.285], [-3.25, -6.178, -14.169], [-1.379, -1.878, -14.135], [-7.9, -6.458, -14.095], [-5.762, -5.534, -13.681], [-9.062, -2.241, -13.393], [-4.009, -2.0, -13.265], [-6.574, -2.177, -12.407], [-8.592, 0.397, -12.356], [-8.384, 4.058, -12.294], [-8.562, -4.782, -12.087], [-3.917, 0.445, -11.988], [-4.237, -4.227, -11.837], [-6.345, 0.001, -10.724], [-10.648, -4.345, -10.55], [-10.508, -0.054, -10.49], [-1.878, 0.028, -10.472], [-6.471, -4.14, -10.426], [-6.398, 2.07, -8.957], [-10.609, -2.195, -8.961], [-6.354, -6.354, -8.917], [-6.38, -2.009, -8.898], [-2.127, -2.14, -8.959], [-8.495, -6.372, -7.501], [-8.495, -2.124, -7.501], [-4.247, -6.372, -7.501], [-4.247, -2.124, -7.501], [-8.495, 2.124, -7.501], [-8.495, -4.248, -6.048], [-8.495, 0.0, -6.048], [-4.247, -4.248, -6.048], [-4.247, 0.0, -6.048], [0.0, 0.0, -6.048], [-10.618, -4.248, -4.501], [-10.618, 0.0, -4.501], [-6.371, -4.248, -4.501], [-6.371, 0.0, -4.501], [-2.124, 0.0, -4.501], [-6.371, 2.124, -2.952], [-10.618, -2.124, -2.952], [-6.371, -6.372, -2.952], [-6.371, -2.124, -2.952], [-2.124, -2.124, -2.952], [-8.495, -6.372, -1.5], [-8.495, -2.124, -1.5], [-4.247, -6.372, -1.5], [-4.247, -2.124, -1.5], [-8.495, 2.124, -1.5], [-8.495, -4.248, -0.047], [-8.495, 0.0, -0.047], [-4.247, -4.248, -0.047], [-4.247, 0.0, -0.047], [0.0, 0.0, -0.047], [-10.618, -4.248, 1.5], [-10.618, 0.0, 1.5], [-6.371, -4.248, 1.5], [-6.371, 0.0, 1.5], [-2.124, 0.0, 1.5], [-6.371, 2.124, 3.048], [-10.618, -2.124, 3.048], [-6.371, -6.372, 3.048], [-6.371, -2.124, 3.048], [-2.124, -2.124, 3.048], [-8.495, -6.372, 4.501], [-8.495, -2.124, 4.501], [-4.247, -6.372, 4.501], [-4.247, -2.124, 4.501], [-8.495, 2.124, 4.501], [-8.495, -4.248, 5.954], [-8.495, 0.0, 5.954], [-4.247, -4.248, 5.954], [-4.247, 0.0, 5.954], [0.0, 0.0, 5.954], [-10.618, -4.248, 7.501], [-10.618, 0.0, 7.501], [-6.371, -4.248, 7.501], [-6.371, 0.0, 7.501], [-2.124, 0.0, 7.501], [-6.352, 2.139, 9.072], [-10.674, -2.136, 9.045], [-6.374, -6.369, 9.053], [-6.411, -2.127, 9.028], [-2.113, -2.122, 8.98], [-8.542, -2.258, 10.465], [-4.211, -2.188, 10.449], [-8.556, 2.168, 10.492], [-8.457, -6.207, 10.578], [-4.277, -6.433, 10.592], [-4.12, 0.03, 11.68], [-8.602, -0.089, 11.683], [-4.176, -4.26, 11.995], [-8.192, -4.103, 12.131], [-12.64, -4.294, 12.145], [-6.385, 0.092, 13.217], [-6.139, 2.757, 13.447], [-10.598, -0.571, 13.616], [-2.177, 0.241, 13.636], [-6.13, -3.284, 13.706], [-10.557, -3.184, 14.589], [-4.233, -1.351, 14.653], [-6.386, -5.71, 14.661], [-8.532, 0.903, 14.768], [-6.867, -1.264, 15.364], [-7.902, -3.39, 15.46], [-4.697, -7.686, 15.472], [-1.611, -1.237, 15.505], [-5.836, 0.918, 15.514], [-3.659, -5.511, 15.521], [-2.582, -3.433, 15.543], [-9.0, -5.487, 15.59], [-5.286, -3.462, 16.445], [-7.391, 3.029, 16.48], [-3.217, 0.821, 16.524], [-9.465, -1.274, 16.554], [-5.281, -6.073, 17.252], [-5.295, -0.768, 17.257], [-3.195, -1.863, 17.274], [-11.644, -2.872, 17.276], [-7.411, 0.289, 17.288], [-9.475, -3.849, 17.299], [-9.499, 1.446, 17.3], [-7.404, -5.013, 17.321], [-1.033, -0.217, 18.222], [-3.159, -4.456, 18.221], [-5.3, 1.907, 18.208], [-7.365, -2.344, 18.225], [-5.805, -4.475, 19.1], [-6.851, -6.603, 19.097], [-3.685, -0.234, 19.082], [-4.764, -2.337, 19.111], [-10.067, -2.318, 19.114], [-11.092, -4.455, 19.085], [-7.913, 1.911, 19.109], [-8.998, -0.191, 19.106], [-8.456, -4.466, 19.993], [-6.337, -0.218, 20.0], [-4.208, -6.59, 19.996], [-2.092, -2.337, 20.0], [-10.583, -0.734, 20.91], [-4.217, -3.933, 20.897], [-8.448, 3.509, 20.891], [-2.084, 0.31, 20.892], [-6.342, -2.874, 20.914], [-8.462, -1.802, 20.899], [-4.208, 1.365, 20.879], [-6.326, 2.441, 20.897], [-10.578, -3.405, 21.796], [-8.455, 0.852, 21.795], [-6.33, -5.53, 21.798], [-4.216, -1.277, 21.797], [-2.635, -3.383, 22.697], [-3.678, -5.524, 22.694], [-4.737, -7.645, 22.698], [-1.56, -1.269, 22.686], [-6.875, -1.268, 22.709], [-7.937, -3.403, 22.705], [-8.969, -5.535, 22.674], [-5.799, 0.842, 22.693], [-5.265, -3.405, 23.59], [-3.151, 0.846, 23.583], [-9.515, -1.28, 23.581], [-7.39, 2.967, 23.586], [-7.393, 0.35, 24.518], [-9.521, 1.389, 24.457], [-9.539, -3.992, 24.494], [-11.627, -2.882, 24.494], [-3.15, -1.773, 24.517], [-5.269, -0.749, 24.507], [-5.255, -6.06, 24.516], [-7.373, -5.005, 24.494], [-7.363, -2.308, 25.326], [-5.264, 1.906, 25.341], [-3.146, -4.484, 25.342], [-1.054, -0.207, 25.334]]}, "structure_relaxed_in_r2scan": {"lattice_angstrom": [[-8.495, 4.248, 0.0], [-4.247, -8.496, 0.0], [-2.969, 0.573, 43.09]], "species": ["Cu", "Cu", "Cu", "Cu", "Cu", "Cu", "Cu", "Cu", "Mg", "Mg", "Mg", "Mg", "P", "Cu", "Cu", "Cu", "Cu", "Cu", "Cu", "Cu", "Mg", "Mg", "Mg", "Cu", "P", "P", "P", "Mg", "In", "In", "In", "In", "In", "As", "As", "As", "As", "As", "In", "In", "In", "In", "In", "P", "P", "P", "P", "P", "In", "In", "In", "In", "In", "As", "As", "As", "As", "As", "In", "In", "In", "In", "In", "P", "P", "P", "P", "P", "In", "In", "In", "In", "In", "As", "As", "As", "As", "As", "In", "In", "In", "In", "In", "P", "P", "P", "P", "P", "In", "In", "In", "In", "In", "As", "As", "As", "As", "As", "In", "In", "In", "In", "In", "P", "P", "P", "P", "P", "In", "In", "In", "Mg", "In", "As", "In", "As", "As", "As", "Mg", "Mg", "Mg", "Mg", "Cu", "Cu", "Cu", "Cu", "Cu", "Cu", "Cu", "Cu", "Mg", "Mg", "Mg", "Mg", "Cu", "Cu", "Cu", "Cu", "Cu", "Cu", "Cu", "Cu", "Mg", "Mg", "Mg", "Mg", "Cu", "Cu", "Cu", "Cu", "Cu", "Cu", "Cu", "Cu", "Mg", "Mg", "Mg", "Mg", "Cu", "Cu", "Cu", "Cu", "Cu", "Cu", "Cu", "Cu", "Mg", "Mg", "Mg", "Mg", "Cu", "Cu", "Cu", "Cu", "Cu", "Cu", "Cu", "Cu", "Mg", "Mg", "Mg", "Mg", "Cu", "Cu", "Cu", "Cu", "Cu", "Cu", "Cu", "Cu", "Mg", "Mg", "Mg", "Mg"], "cartesian_positions_angstrom": [[-7.037, -2.932, -16.827], [-6.064, -0.778, -16.8], [-3.879, -7.188, -16.749], [-1.756, -2.934, -16.756], [-4.963, 1.34, -16.748], [-2.792, -5.054, -16.74], [-8.152, -5.049, -16.693], [-0.788, -0.76, -16.67], [-5.429, -4.965, -16.086], [-7.692, 1.32, -16.018], [-3.381, -0.741, -15.963], [-9.664, -2.966, -15.92], [-9.844, -5.595, -15.154], [-5.439, -2.355, -15.016], [-3.335, -3.46, -14.955], [-7.593, -1.359, -14.953], [-11.862, -4.547, -14.891], [-9.68, -0.282, -14.897], [-5.58, -7.553, -14.89], [-7.412, -3.921, -14.426], [-5.635, 0.277, -14.278], [-3.249, -6.166, -14.163], [-1.377, -1.866, -14.139], [-7.922, -6.458, -14.1], [-5.796, -5.578, -13.702], [-9.046, -2.258, -13.393], [-3.999, -2.025, -13.253], [-6.559, -2.176, -12.427], [-8.581, 0.404, -12.385], [-8.366, 4.03, -12.296], [-8.579, -4.764, -12.117], [-3.912, 0.412, -12.007], [-4.242, -4.254, -11.881], [-6.346, -0.006, -10.707], [-10.639, -4.328, -10.532], [-10.511, -0.053, -10.501], [-1.874, 0.031, -10.469], [-6.471, -4.151, -10.437], [-6.394, 2.073, -8.969], [-10.603, -2.174, -8.97], [-6.353, -6.36, -8.93], [-6.383, -2.014, -8.917], [-2.135, -2.144, -8.977], [-8.495, -6.372, -7.501], [-8.495, -2.124, -7.501], [-4.247, -6.372, -7.501], [-4.247, -2.124, -7.501], [-8.495, 2.124, -7.501], [-8.495, -4.248, -6.048], [-8.495, 0.0, -6.048], [-4.247, -4.248, -6.048], [-4.247, 0.0, -6.048], [0.0, 0.0, -6.048], [-10.618, -4.248, -4.501], [-10.618, 0.0, -4.501], [-6.371, -4.248, -4.501], [-6.371, 0.0, -4.501], [-2.124, 0.0, -4.501], [-6.371, 2.124, -2.952], [-10.618, -2.124, -2.952], [-6.371, -6.372, -2.952], [-6.371, -2.124, -2.952], [-2.124, -2.124, -2.952], [-8.495, -6.372, -1.5], [-8.495, -2.124, -1.5], [-4.247, -6.372, -1.5], [-4.247, -2.124, -1.5], [-8.495, 2.124, -1.5], [-8.495, -4.248, -0.047], [-8.495, 0.0, -0.047], [-4.247, -4.248, -0.047], [-4.247, 0.0, -0.047], [0.0, 0.0, -0.047], [-10.618, -4.248, 1.5], [-10.618, 0.0, 1.5], [-6.371, -4.248, 1.5], [-6.371, 0.0, 1.5], [-2.124, 0.0, 1.5], [-6.371, 2.124, 3.048], [-10.618, -2.124, 3.048], [-6.371, -6.372, 3.048], [-6.371, -2.124, 3.048], [-2.124, -2.124, 3.048], [-8.495, -6.372, 4.501], [-8.495, -2.124, 4.501], [-4.247, -6.372, 4.501], [-4.247, -2.124, 4.501], [-8.495, 2.124, 4.501], [-8.495, -4.248, 5.954], [-8.495, 0.0, 5.954], [-4.247, -4.248, 5.954], [-4.247, 0.0, 5.954], [0.0, 0.0, 5.954], [-10.618, -4.248, 7.501], [-10.618, 0.0, 7.501], [-6.371, -4.248, 7.501], [-6.371, 0.0, 7.501], [-2.124, 0.0, 7.501], [-6.35, 2.135, 9.087], [-10.669, -2.134, 9.06], [-6.362, -6.371, 9.064], [-6.402, -2.128, 9.051], [-2.12, -2.124, 8.995], [-8.537, -2.263, 10.467], [-4.21, -2.174, 10.462], [-8.559, 2.158, 10.482], [-8.45, -6.206, 10.555], [-4.269, -6.425, 10.585], [-4.124, 0.054, 11.705], [-8.605, -0.094, 11.698], [-4.166, -4.259, 12.023], [-8.205, -4.124, 12.15], [-12.653, -4.302, 12.153], [-6.388, 0.1, 13.203], [-6.167, 2.762, 13.438], [-10.584, -0.591, 13.614], [-2.173, 0.277, 13.653], [-6.149, -3.25, 13.665], [-10.537, -3.174, 14.597], [-4.243, -1.359, 14.614], [-6.394, -5.681, 14.656], [-8.531, 0.918, 14.742], [-6.874, -1.246, 15.393], [-7.885, -3.385, 15.462], [-4.704, -7.68, 15.482], [-1.62, -1.238, 15.504], [-5.832, 0.92, 15.528], [-3.671, -5.51, 15.531], [-2.585, -3.432, 15.537], [-9.005, -5.476, 15.564], [-5.28, -3.453, 16.421], [-7.39, 3.034, 16.469], [-3.21, 0.819, 16.501], [-9.464, -1.258, 16.537], [-5.282, -6.069, 17.27], [-5.286, -0.758, 17.264], [-3.2, -1.862, 17.267], [-11.637, -2.869, 17.271], [-7.412, 0.294, 17.301], [-9.47, -3.844, 17.285], [-9.5, 1.444, 17.301], [-7.403, -5.022, 17.309], [-1.033, -0.22, 18.216], [-3.153, -4.445, 18.225], [-5.297, 1.913, 18.205], [-7.358, -2.345, 18.216], [-5.814, -4.469, 19.105], [-6.852, -6.604, 19.108], [-3.667, -0.241, 19.086], [-4.763, -2.335, 19.12], [-10.067, -2.315, 19.114], [-11.086, -4.453, 19.084], [-7.917, 1.92, 19.118], [-8.996, -0.184, 19.114], [-8.455, -4.467, 19.997], [-6.331, -0.214, 20.008], [-4.206, -6.592, 20.002], [-2.088, -2.328, 20.003], [-10.592, -0.734, 20.924], [-4.221, -3.933, 20.891], [-8.44, 3.517, 20.901], [-2.074, 0.314, 20.911], [-6.343, -2.868, 20.933], [-8.468, -1.793, 20.894], [-4.208, 1.35, 20.877], [-6.325, 2.44, 20.902], [-10.583, -3.408, 21.803], [-8.454, 0.855, 21.804], [-6.329, -5.532, 21.809], [-4.21, -1.274, 21.809], [-2.641, -3.379, 22.702], [-3.691, -5.52, 22.7], [-4.735, -7.645, 22.727], [-1.55, -1.274, 22.699], [-6.879, -1.272, 22.725], [-7.942, -3.402, 22.716], [-8.963, -5.543, 22.669], [-5.802, 0.843, 22.707], [-5.257, -3.409, 23.607], [-3.144, 0.845, 23.602], [-9.519, -1.28, 23.594], [-7.388, 2.966, 23.6], [-7.401, 0.347, 24.534], [-9.525, 1.376, 24.475], [-9.537, -4.003, 24.509], [-11.626, -2.878, 24.509], [-3.148, -1.778, 24.526], [-5.272, -0.748, 24.516], [-5.257, -6.06, 24.55], [-7.375, -5.0, 24.502], [-7.362, -2.31, 25.365], [-5.254, 1.902, 25.37], [-3.149, -4.49, 25.375], [-1.058, -0.21, 25.362]]}}], "notes_on_the_results": {"notes": ["in cells 1 and 2 the two interfaces together are rich in the semiconductor's anions, as the search could choose among a face's endings and add atoms; a real contact with fewer to draw on could have another barrier", "at electron barriers under 0.10 eV the Fermi level is inside r²SCAN's own conduction band, whose electrons may hold the barrier up", "in 1 of its 3 cells the two crystals have mixed, so the interface isn't abrupt: the barrier there is that of the mixed layer found, and not of the contact's own crystal and face, and the interface energy includes the heat of that reaction, as far as this thin cell and short search let it go", "the search could add or remove atoms at the chemical potentials given, as if from a reservoir, and the interface energy includes what that gained; had the two crystals been their only source, with pure elements left over or the alloy's proportions shifted, the same cells would give 0.68 J/m², or less if those elements reacted in turn", "along (001) this ordered alloy is a stack of pure planes, and the search tried only three of each face's four endings, so which parent compound's layer meets the contact, and a surplus of up to a plane, may come from that limit or from only a slight preference"]}, "run_times": ["structure search with the learned potential PET-MAD, 3 runs (194 to 219 atoms): 912 to 1,052 s each on 16 vCPUs (AMD EPYC, Intel Xeon).", "r²SCAN relaxation in our DFT code, 2 runs (215 to 219 atoms): 198 to 377 s each on 60 vCPUs (AMD EPYC).", "r²SCAN single point in our DFT code (219 atoms): 1,766 s on 60 vCPUs (AMD EPYC).", "r²SCAN single point in our DFT code, 2 runs (194 to 215 atoms): 275 to 298 s each on 60 vCPUs (AMD EPYC).", "r²SCAN relaxation in our DFT code (194 atoms): 858 s on 16 vCPUs (Intel Xeon)."]}